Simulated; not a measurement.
{"material": "amorphous Si₇₃H₁₆B₁₁ at 2.262 g/cm³", "nominal_atomic_percent": {"B": 11.0, "H": 16.0, "Si": 73.0}, "how_its_cells_were_made": "Learned potentials (NEPs) cooled 6 melts of about 111 atoms (starting temperature 2200 to 2500 K) at 5.4 to 88 K/ps, at the stated density. Of several coolings of each, the amorphous one of lowest energy was annealed by the learned potential PET-MAD. The amorphous ones were 6 from NEP89. VASP, in r²SCAN+rVV10 without spin, then relaxed each glass's atoms at 0 K. Springs hindered gas molecules from forming while it was hot. The density is an input. So fast a quench leaves far more dangling bonds than a real film has, and the composition may really crystallise or unmix.", "cell": "Number 5 of 6. One cell's values scatter about the glass's.", "atoms_in_the_cell": {"B": 12, "H": 18, "Si": 81}, "structure": {"method": "A learned potential's quench, last relaxed in r²SCAN+rVV10 by our DFT code.", "cubic_cell_side_angstrom": 12.116, "positions_angstrom": {"B": [[1.88, 7.78, 10.19], [10.96, 2.37, 3.63], [10.59, 1.3, 5.0], [11.03, 7.25, 4.14], [4.12, 8.24, 7.18], [5.1, 7.25, 6.15], [1.75, 8.42, 11.8], [1.08, 7.51, 1.01], [5.64, 4.26, 5.41], [5.78, 7.58, 7.69], [7.41, 9.45, 3.84], [10.02, 2.95, 5.04]], "H": [[6.75, 8.58, 4.31], [8.32, 4.7, 4.71], [10.52, 3.91, 5.57], [8.83, 2.98, 4.87], [6.98, 6.65, 4.31], [1.01, 1.18, 2.26], [5.26, 7.56, 3.34], [5.75, 4.71, 4.28], [8.92, 6.37, 6.08], [11.86, 3.19, 3.69], [10.68, 6.49, 5.0], [6.09, 6.66, 6.82], [5.62, 7.61, 5.16], [12.08, 7.95, 1.24], [6.56, 4.53, 6.14], [11.48, 0.74, 5.6], [11.75, 6.72, 3.27], [5.0, 1.82, 1.16]], "Si": [[3.54, 0.03, 9.93], [0.72, 5.53, 0.6], [4.09, 10.83, 4.12], [8.49, 10.78, 11.22], [0.99, 6.75, 4.52], [10.87, 4.24, 0.49], [1.67, 5.73, 10.52], [0.96, 2.03, 9.42], [10.07, 2.41, 1.78], [1.75, 10.3, 0.49], [8.32, 4.7, 8.69], [8.55, 2.21, 10.19], [6.38, 11.62, 11.43], [11.01, 9.26, 4.68], [5.58, 2.25, 5.13], [7.59, 8.31, 8.16], [5.28, 3.28, 10.7], [11.66, 10.88, 1.08], [12.01, 8.43, 9.84], [3.44, 5.34, 8.28], [6.79, 1.82, 11.72], [4.06, 0.73, 1.6], [2.99, 3.59, 2.97], [1.93, 1.09, 5.16], [0.29, 0.93, 3.56], [2.11, 7.76, 2.75], [8.85, 10.07, 5.04], [11.91, 10.44, 8.59], [1.87, 3.53, 0.93], [2.56, 7.48, 8.23], [10.02, 11.77, 8.21], [5.28, 10.89, 1.22], [7.69, 2.36, 1.73], [0.04, 10.76, 3.33], [10.23, 8.05, 11.31], [3.77, 1.48, 3.84], [4.73, 8.68, 0.58], [2.56, 0.3, 12.02], [2.13, 11.36, 6.55], [9.98, 1.75, 7.0], [5.12, 10.51, 9.72], [5.99, 1.35, 7.27], [8.25, 8.73, 2.18], [0.37, 9.79, 6.43], [7.98, 2.48, 7.94], [4.47, 4.94, 1.71], [11.79, 3.02, 7.8], [10.01, 4.11, 10.41], [6.95, 8.05, 0.29], [11.88, 4.92, 9.15], [7.43, 5.8, 0.15], [9.03, 0.18, 4.6], [9.56, 6.86, 2.75], [9.69, 6.22, 0.5], [1.54, 3.05, 6.35], [3.95, 8.42, 10.5], [0.87, 7.56, 6.69], [9.06, 6.62, 7.53], [6.61, 5.13, 10.22], [0.88, 1.87, 11.74], [11.29, 6.93, 8.14], [8.14, 8.65, 10.4], [2.23, 10.08, 2.85], [7.11, 1.07, 3.67], [4.27, 7.18, 2.32], [1.56, 11.98, 8.75], [6.77, 4.52, 1.94], [4.04, 5.38, 6.02], [5.09, 6.65, 9.33], [5.99, 11.1, 7.54], [9.74, 9.73, 0.74], [4.13, 10.1, 6.37], [2.1, 4.73, 4.83], [4.53, 1.94, 8.97], [6.3, 10.99, 3.27], [7.85, 5.63, 3.68], [11.05, 0.84, 0.26], [3.49, 4.46, 11.67], [8.24, 10.39, 7.31], [2.7, 3.17, 8.37], [9.85, 0.33, 10.43]]}}, "density": {"method": "It's an input.", "g_per_cm3": 2.26}, "pressure": {"method": "The static pressure at that density, in r²SCAN+rVV10 by our DFT code.", "known_error": "It was within 1.5 GPa of VASP's in 19 films. It depends on the quench, and isn't a prediction of a deposited film's stress.", "gpa": 2.2}, "thermal_conductivity": {"method": "Calculated by the harmonic theory of Allen and Feldman, in r²SCAN+rVV10 without spin, by our plane-wave PAW DFT code. That relaxed the cell's atoms again at its volume, to 0.003 eV/Å, and found its force constants by perturbation theory, at 500 eV and the k-point (¼, ¼, ¼). They were interpolated to 4×4×4 wavevectors. The long-ranged forces of the Born charges are left out in this cell, where the filled and empty levels at that k-point, which may be a defect's, lie within 0.5 eV, and the levels there are smeared by 0.05 eV. A mode's diffusivity sums its couplings to the others by the heat flux, and we gave that sum's delta function a Gaussian's standard deviation of 1.2 meV, which is four spacings of the lower half of the modes. The modes have Bose–Einstein statistics, and the structure is frozen at every temperature. Anharmonicity, the long free paths of sound waves, any electrons' heat and a film's interfaces are left out.", "known_error": "It failed its check, and can read far too low. For 17 films of silicon nitride, silicon and carbon at room temperature, it gave a median 0.7 of the measured value, and 0.4 to 1.0 for eight in ten. It told them apart no better than one constant does. Hydrogenated silicon came out at a third of the measured value, and a bulk diamond-like carbon at under a tenth. Three carbon films read 0.8 to 1.5 at room temperature, and 0.4 to 0.9 at 100 K.", "cautions": ["Some of these results are doubtful; see the notes after them."], "at_300_k_w_per_m_k": 0.725, "along_x_y_and_z_at_300_k_w_per_m_k": [0.724, 0.741, 0.71], "by_temperature_w_per_m_k": {"100 K": 0.435, "150 K": 0.569, "200 K": 0.648, "250 K": 0.695, "300 K": 0.725, "400 K": 0.759, "500 K": 0.776, "600 K": 0.786}, "notes_on_the_results": {"cautions": ["In this cell, halving or doubling the Gaussian changes the value at 100 K by 11%."]}}, "run_times": ["r²SCAN+rVV10 relaxation, perturbation theory and Allen–Feldman sums in our DFT code (111 atoms): 1,541 s on 16 vCPUs (AMD EPYC)."]}